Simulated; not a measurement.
{"formula": "AcRu2B2", "space_group": "Fddd", "property": "electric field gradients and quadrupole couplings", "method": {"name": "r²SCAN", "program": "dft", "known_error": "In our tests on 74 crystals, 83 quadrupole couplings of various elements lay typically 10% from the measured ones, and within 25% four times in five, though small ones can be far off."}, "notes": ["The gradients are for atoms at rest. Vzz is the tensor's principal value of largest size. A coupling is the size of eQVzz/h, for the isotope's tabulated quadrupole moment Q (Stone, IAEA, INDC(NDS)-0833, 2021).", "We haven't compared a gradient at Ac with measurement, so the known error doesn't cover it.", "The values leave out spin–orbit coupling."], "caution": "Some of these results are doubtful; see the notes after them.", "values": {"sites": {"Ac": {"Vzz_1e21_V_per_m2": -13.2, "asymmetry": 0.39}, "Ru": {"Vzz_1e21_V_per_m2": 13.4, "asymmetry": 0.44, "isotope": "101Ru", "quadrupole_coupling_size_MHz": 149, "highest_NQR_line_MHz": 43.2}, "B": {"Vzz_1e21_V_per_m2": -1.03, "asymmetry": 0.82, "Vzz_axis": "at 22° to its shortest bond (to Ru)", "isotope": "11B", "quadrupole_coupling_size_MHz": 1.01, "highest_NQR_line_MHz": 0.558}}}, "structure": {"origin_choice": 2, "cell": {"a": 6.452, "b": 9.392, "c": 10.38}, "sites": [["Ac", "8a", 0.125, 0.125, 0.125], ["Ru", "16g", 0.125, 0.125, 0.4897], ["B", "16f", 0.125, 0.4521, 0.125]], "relaxed_in": "r²SCAN", "starting_structure": "a calculated one, made by putting other elements into a structure from the Materials Project or the Crystallography Open Database and relaxing it with the learned potential PET-OMat"}, "ground_state": {"method": "r²SCAN", "program": "dft", "energy_above_hull_meV_per_atom": 0, "magnetic_order": "none"}, "notes_on_the_results": {"notes": ["By Löwdin's projections, B's p orbital along the axis of Vzz holds 0.89 electrons, and the two across it 0.76 each on average. These counts move charge from anions to cations, so they compare only between sites with like neighbours, and to about 0.03 electron. In our tests an imbalance of under 0.2 electron followed the gradient poorly.", "At Ac and Ru, a coarser mesh of k-points may change the gradient by up to a quarter, or by 0.04 × 10²¹ V/m² where it is small.", "Where the asymmetry is near 1, Vzz's sign and axis say little."]}, "run_times": {"this_property": ["r²SCAN single point with electric field gradients, 2 runs (10 atoms): 19 s (1,215 k-points) and 39 s (2,592 k-points) on 16 vCPUs (Intel Xeon).", "r²SCAN single point (10 atoms, 576 k-points): 64 s on 4 vCPUs (Intel Xeon).", "Together these used 20 vCPU-minutes."]}}